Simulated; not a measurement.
{"formula": "Mg3Al2Si3O12", "space_group": "Ia-3d", "property": "point defect", "of": {"defect": "Ce on Mg's site"}, "method": {"name": "HSE06 supercell at one k-point, with the atoms held where r²SCAN left them after a search in PBEsol, and corrected for its size", "program": "VASP 6.6.1, with our DFT code for the band gap and the permittivities, and pydefect 0.10.1 for the correction", "known_error": "Levels of a 4f shell weren't checked against measurement, but in r²SCAN Eu's lay 1.1 and 2.9 eV nearer the valence band, in two crystals, than an empirical model of spectra puts them."}, "notes": ["VASP then ran HSE06 on five of the defect's structures and on the perfect cell, with the atoms held. Those are the states that were stable in r²SCAN or might become so, with any other spin that lay lowest in PBEsol but that neither of the two could hold, and the hybrid hasn't tested any other charge. The valence-band top is the perfect cell's highest level, moved by r²SCAN's step from its k-point to the true top, and the gap of 7.1 eV is HSE06's by our DFT code.", "Where Ce has a partly filled d or f shell, its levels are less sure, since its structures and spins come from semilocal functionals, and a hybrid too can misplace such a shell. Spin–orbit coupling is left out, though it is strong in the f shell of Ce.", "Only the nearest neighbours are listed, so longer bonds may be left out.", "The remaining notes are on the crystal's structure and ground state.", "The gap in r²SCAN is typically 20 to 30% too narrow, by our tests."], "caution": "Some of these results are doubtful; see the notes after them.", "values": {"host_band_gap_eV": 7.05, "stable_charges": [2, 1, -1], "transition_levels": [{"charges": "+2/+1", "above_valence_band_eV": 2.57, "below_conduction_band_eV": 4.49}, {"charges": "+1/-1", "above_valence_band_eV": 6.47, "below_conduction_band_eV": 0.59}]}, "structure": {"cell": {"a": 11.449}, "sites": [["Mg", "24c", 0.125, 0, 0.25], ["Al", "16a", 0, 0, 0], ["Si", "24d", 0.375, 0, 0.25], ["O", "96h", 0.033, 0.5506, 0.3467]], "relaxed_in": "r²SCAN", "starting_structure": "a measured one from the Crystallography Open Database"}, "ground_state": {"method": "r²SCAN", "program": "our DFT code", "energy_above_hull_meV_per_atom": 17, "magnetic_order": "none"}, "notes_on_the_results": {"notes": ["Charges from +2 to −2 were calculated, in a supercell of 80 atoms whose images lie 9.9 Å apart. There, at one mean-value k-point, away from Γ, VASP relaxed 22 defect structures with PBEsol, and then, with r²SCAN, the best at each charge that the defect held. A relaxation stops, often at its first step in the second functional, once it is predicted to gain under 4 meV more in the first or 8 meV in the second, and that gain is counted. One that runs out of steps may have up to 50 meV left. The size correction (after Kumagai and Oba) uses a static permittivity of 13.1.", "As the Fermi level rises through the gap, the defect's charge goes from +2 to +1, then −1. (+2/+1) lies 2.57 eV above the valence-band top and 4.49 eV below the conduction-band bottom. (+1/−1) lies 6.47 eV above the valence-band top and 0.59 eV below the conduction-band bottom. It takes more than one electron at once (negative U), and there the charge 0 lies 0.18 eV higher.", "Counting from the valence-band top, the study from r²SCAN's energies, in the same gap, has (+2/+1) at 3.12 eV; (+1/−1) at 6.50 eV.", "At a charge of +2, it has 8 O at 2.27 to 2.36 Å, where Mg had 8 O at 2.20 to 2.34 Å. At a charge of +1, with one unpaired electron and 99% of the atoms' spin on one Ce, it has 8 O at 2.37 to 2.41 Å, where Mg had 8 O at 2.20 to 2.34 Å. At a charge of −1, with one unpaired electron and 98% of the atoms' spin on one Ce, it has 8 O at 2.37 to 2.51 Å and 1 Si at 2.73 Å, where Mg had 8 O at 2.20 to 2.34 Å and 1 Si at 2.86 Å.", "At a charge of +2, HSE06 leaves a force of 0.7 eV/Å, net of any in the perfect cell, on an atom, so that state might gain up to some tenths of an eV by relaxing.", "HSE06 often makes so wide a gap too narrow, by a few tenths of an eV or, in the widest, by over 2 eV, so levels may lie further from one edge or both than is given, and one just inside the true gap may be missed."]}, "run_times": {"this_property": ["Our DFT code, r²SCAN single point (80 atoms, 3×3×3 k-mesh): 8 s on 16 vCPUs (AMD EPYC).", "Our DFT code, HSE06 single point (80 atoms, 2×2×2 k-mesh): 2.9 min on 16 vCPUs (AMD EPYC).", "Our DFT code, r²SCAN single point with band energies (80 atoms, 3×3×3 k-mesh, bands at 4 k-points): 12 s on 16 vCPUs (AMD EPYC).", "Our DFT code, r²SCAN DFPT Γ-point phonons, permittivity and Born charges with their ground state (80 atoms, 3×3×3 k-mesh, further k-points of its own for the field's response): 2.5 min on 16 vCPUs (AMD EPYC).", "pydefect, finite-size charge corrections, 23 runs: 2 to 3 s each on 4 vCPUs, summing to 53 s.", "Its runs, timed or not, include those on the perfect crystal, and the semilocal search for the defect's structures."]}}